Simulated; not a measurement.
{"formula": "ZrTiS4", "space_group": "C2/m", "property": "band gap", "method": {"name": "HSE06, without phonons or spin–orbit coupling, but for the values that name the coupling", "program": "dft", "known_error": "In our tests on 150 semiconductors to which it gave 1 to 4 eV, HSE06 missed the measured gap by 0.3 eV on average, and was up to about 1 eV too narrow in ionic ones."}, "notes": ["HSE06's band edges were sought on its k-mesh, at points where the ground state's bands lie at or near their edges, and where its own levels pointed to a narrower gap. So a place that symmetry doesn't fix is usually taken from those bands, and is only rough.", "Coordinates of k are in the reciprocal axes of the conventional cell."], "structure": {"cell": {"a": 13.111, "b": 3.549, "c": 6.15, "beta": 117.79}, "sites": [["Zr", "2a", 0, 0, 0], ["Ti", "2d", 0, 0.5, 0.5], ["S", "4i", 0.121, 0, 0.7741], ["S", "4i", 0.3758, 0, 0.6961]], "relaxed_in": "r²SCAN+rVV10", "starting_structure": "a calculated one from the Alexandria database"}, "values": {"band_gap_eV": 1.11, "gap_type": "indirect", "valence_top_at": "near k = (0, 0.08, 0)", "conduction_bottom_at": "zone-boundary point k = (0.5, 0.5, −0.5)", "least_direct_gap_eV": 1.15, "least_direct_gap_at": "Γ", "band_gap_with_spin_orbit_eV": 1.1}, "ground_state": {"method": "r²SCAN+rVV10", "program": "dft", "energy_above_hull_meV_per_atom": 24, "band_gap_eV": 0.57, "magnetic_order": "none"}, "notes_on_the_results": {"notes": ["The gap with spin–orbit coupling is HSE06's, less the 0.01 eV that the coupling takes from the gap in r²SCAN on this structure."]}, "run_times": {"this_property": ["HSE06 single point with band energies (6 atoms, 135 k-points, bands at 8 k-points): 18 s on 16 vCPUs (AMD EPYC).", "r²SCAN single point, 2 runs (6 atoms): 5 s (64 k-points) and 10 s (288 k-points) on 4 vCPUs (AMD EPYC).", "r²SCAN single point with band energies (6 atoms, 200 k-points, bands at 285 k-points): 7 s on 16 vCPUs (AMD EPYC).", "r²SCAN single point with band energies (6 atoms, 200 k-points, bands at 61 k-points): 10 s on 4 vCPUs (AMD EPYC).", "r²SCAN+SOC single point with band energies (6 atoms, 135 k-points, with a search for the band edges over many further k-points): 8 s on 16 vCPUs (AMD EPYC).", "Together these used 10 vCPU-minutes.", "Of these, the runs added for a study of the band edges with spin–orbit coupling (methods run: r²SCAN, r²SCAN+SOC) used 5.7 vCPU-minutes.", "A calculation may also rest on runs that weren't added for it."]}}